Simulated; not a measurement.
{"reaction": "SiH3I → SiH2I + H", "what": "Loss of H from iodosilane as a radical, in the gas", "about": "Each species is calculated as one uncharged molecule in vacuum, in its lowest form found, whatever its form in a real solid, liquid or vapour. Molecules are chosen to fill series, and some have never been made.", "series": ["Loss of H from MH3I as a radical, in the gas", "Loss of X from SiIX3 as a radical, in the gas", "Loss of H from SiH3Z as a radical, in the gas", "Loss of H from SiHₙI₄₋ₙ as a radical, in the gas"], "method": {"program": "The DFT code, in Gaussian basis sets, with all electrons and scalar relativity (X2C).", "structures": "Shapes, conformers and spins were searched with the learned potential OrbMol-v2. The lowest few of each spin were then relaxed in PBE0-D3(BJ), which also gave the harmonic vibrations. That used x2c-TZVPPall on C and H, and the energies' basis on other atoms.", "energies": "Single points on those structures, each with a search for lower electronic states, in x2c-TZVPPall (quadruple zeta from K on) with added diffuse functions, and with no counterpoise correction. Open shells are unrestricted, and so is a singlet where that lowers it. Each species has the spin that is lowest in ωB97M-V, which is the main method. ωB97M(2) is a double hybrid.", "CCSD(T)": "On restricted Hartree–Fock orbitals, in x2c-TZVPPall, plus MP2's change on going to x2c-QZVPPall with added diffuse functions. Hf to Hg instead have cc-pwCVTZ-PP and cc-pwCVQZ-PP, with core potentials. The valence is correlated, with any shells just under it, and the rest is frozen. It isn't extrapolated to a complete basis.", "thermal_terms": "An ideal gas at 1 bar, of rigid rotors with PBE0-D3(BJ)'s unscaled harmonic vibrations. The entropy of modes under about 100 cm⁻¹ is damped by Grimme's formula. Only one conformer counts, so entropies and free energies of floppy molecules are rough. All the methods share these terms, and the spin–orbit shift.", "charges_and_bond_orders": "Intrinsic charges and spin populations come from the DFT code's own form of intrinsic atomic orbitals, and bond orders are Wiberg–Mayer indices in similar orbitals.", "spin_orbit_coupling": "Its shift is that of self-consistent two-component PBE0, in a triple-zeta basis with spin–orbit core potentials on heavy atoms. A light degenerate radical has its first-order lowering instead, and a free F, Cl or Br atom has its hydride's shift plus that lowering (an atom's from the DFT code's built-in PBE atom)."}, "check_against_measurements": "On 36 measured main-group bond enthalpies (nearly all to H, halogens or alkyls, and none of them to Ga or In), ωB97M-V is off by a mean of 10 kJ/mol (3.1%), and passes the marks that were set beforehand. Its changes between like molecules are 18% off, and 40 of the 40 clear ones have the right sign. The other methods' mean errors are PBE0-D3(BJ) 4.7% on 39, r²SCAN-D4 5.4% on 39, ωB97M(2) 3.3%, CCSD(T) 3.3% on 38. Cases that the two ωB97M functionals were probably fitted to don't count for those.", "check_of_the_search": "Of 139 random reactions that were searched again, with 2.5 times the effort and other random starts, 0 of 263 species and 2 of 32 saddles came out over 4 kJ/mol lower. The largest fall in a barrier was 41 kJ/mol (13%). The reaction enthalpies moved by a mean of 0.1 kJ/mol (0.04%). That leaves out 1 whose repeat hadn't ended.", "products_less_reactants": {"enthalpy_at_298_K_kJ_per_mol": {"ωB97M-V": 377.5, "PBE0-D3(BJ)": 355.2, "r²SCAN-D4": 355.5, "ωB97M(2)": 377.7, "CCSD(T)": 375.5}, "agreement": "The 5 values agree on its sign. They span 22 kJ/mol, or 6% of ωB97M-V's.", "its_parts_kJ_per_mol": {"ωB97M-V electronic energy": 396.9, "spin–orbit shift": -0.4, "PBE0-D3(BJ) zero-point energy": -24.9, "heating to 298 K": 5.9}, "PBE0-D3(BJ)_entropy_at_298_K_J_per_mol_K": 126, "ωB97M-V_Gibbs_energy_at_1_bar_kJ_per_mol": {"298 K": 340, "500 K": 314, "700 K": 287}, "D3(BJ)_dispersion's_part_of_PBE0's_value_kJ_per_mol": 0.9}, "the_broken_bond_in_PBE0-D3(BJ)": {"ligand": "H", "distances_Å": {"Si–H": 1.48}, "bond_order": 0.94, "relaxed_force_constant_N_per_m": 289, "ligand's_intrinsic_charge_e": -0.11, "ligand's_Bader_charge_e": -0.66, "electronic_energy_to_part_the_unrelaxed_fragments_kJ_per_mol": 374, "their_relaxation_afterwards_kJ_per_mol": {"the rest": 0, "the ligand": 0}}, "ceilings_on_the_rate": {"method": "A rough ceiling, as no path was searched: the equilibrium constant, times the rate at which the two products would rejoin if every collision of hard spheres 5 Å across did so, and at most kT/h. A barrier to rejoining, a change of spin or the need to line up makes the real rate lower, perhaps by powers of ten. It's the forward rate alone, in the high-pressure limit, so a small molecule at a reactor's pressure can be far slower, and a surface far faster. The rates aren't checked against measurements, and an error of 10 kJ/mol changes one 8-fold at 300 °C. The methods share their entropies, whose error can be tenfold too, and isn't in the spread.", "200 °C": {"log10_of_the_rate_per_s": {"ωB97M-V": -24.4, "PBE0-D3(BJ)": -22.0, "r²SCAN-D4": -22.0, "ωB97M(2)": -24.5, "CCSD(T)": -24.2}, "spread_across_methods_in_powers_of_ten": 2.5, "in_ωB97M-V": {"set_by": "the products' parting", "ΔH_kJ_per_mol": 380, "log10_of_the_prefactor_of_exp(−ΔH/RT)_per_s": 17.5}}, "300 °C": {"log10_of_the_rate_per_s": {"ωB97M-V": -17.2, "PBE0-D3(BJ)": -15.1, "r²SCAN-D4": -15.2, "ωB97M(2)": -17.2, "CCSD(T)": -17.0}, "spread_across_methods_in_powers_of_ten": 2.0, "in_ωB97M-V": {"set_by": "the products' parting", "ΔH_kJ_per_mol": 381, "log10_of_the_prefactor_of_exp(−ΔH/RT)_per_s": 17.6}}, "400 °C": {"log10_of_the_rate_per_s": {"ωB97M-V": -12.0, "PBE0-D3(BJ)": -10.3, "r²SCAN-D4": -10.3, "ωB97M(2)": -12.0, "CCSD(T)": -11.9}, "spread_across_methods_in_powers_of_ten": 1.7, "in_ωB97M-V": {"set_by": "the products' parting", "ΔH_kJ_per_mol": 382, "log10_of_the_prefactor_of_exp(−ΔH/RT)_per_s": 17.6}}}, "species": [{"species": "SiH3I", "name": "iodosilane", "formula": "H3ISi", "spin": "singlet", "starts_relaxed": {"by the learned potential": 16, "by DFT, until clearly higher": 3}, "in_PBE0-D3(BJ)": {"bonds_to_the_centre": [{"ligand": "H", "count": 3, "distances_Å": {"Si–H": 1.48}, "bond_order": 0.94, "relaxed_force_constant_N_per_m": 289, "ligand's_intrinsic_charge_e": -0.11}, {"ligand": "I", "count": 1, "distances_Å": {"Si–I": 2.44}, "bond_order": 1.01, "relaxed_force_constant_N_per_m": 189, "ligand's_intrinsic_charge_e": -0.18}], "angles_degrees": {"H–Si–H": [110], "H–Si–I": [108]}, "centre's_charge_e": {"intrinsic": 0.5, "Bader": 2.59}, "dipole_moment_D": 1.17, "highest_filled_level_eV": -7.75, "orbital_gap_eV": 6.81, "zero_point_energy_kJ_per_mol": 66.1, "entropy_at_298_K_J_per_mol_K": 271, "strongest_harmonic_infrared_bands_[cm⁻¹,km/mol]": [[364, 26], [898, 351], [939, 84], [2236, 64], [2254, 135]], "atoms_Å": "Si 0.000 0.000 0.000; H -0.075 -1.368 -0.560; H -1.355 0.510 0.305; H 0.696 0.907 -0.940; I 1.277 -0.087 2.078"}}, {"species": "SiH2I", "name": "dihydridoiodosilicon", "formula": "H2ISi", "spin": "doublet", "⟨S²⟩_in_ωB97M-V": 0.752, "starts_relaxed": {"by the learned potential": 16, "by DFT, until clearly higher": 3}, "in_PBE0-D3(BJ)": {"bonds_to_the_centre": [{"ligand": "H", "count": 2, "distances_Å": {"Si–H": 1.487}, "bond_order": 0.95, "relaxed_force_constant_N_per_m": 276, "ligand's_intrinsic_charge_e": -0.09}, {"ligand": "I", "count": 1, "distances_Å": {"Si–I": 2.432}, "bond_order": 1.13, "relaxed_force_constant_N_per_m": 189, "ligand's_intrinsic_charge_e": -0.13}], "angles_degrees": {"H–Si–H": [111], "H–Si–I": [109]}, "centre's_charge_e": {"intrinsic": 0.32, "Bader": 1.86}, "centre's_intrinsic_spin_population": 0.86, "dipole_moment_D": 0.88, "highest_filled_level_eV": -6.43, "orbital_gap_eV": 3.42, "zero_point_energy_kJ_per_mol": 41.2, "entropy_at_298_K_J_per_mol_K": 282, "strongest_harmonic_infrared_bands_[cm⁻¹,km/mol]": [[366, 27], [651, 48], [901, 104], [2179, 64], [2219, 78]], "atoms_Å": "Si 0.000 0.000 0.000; H 1.218 0.729 0.442; H -0.746 0.792 -1.014; I 0.667 -2.118 -0.992"}}, {"species": "H", "name": "hydrogen atom", "formula": "H", "smiles": "[H]", "spin": "doublet", "⟨S²⟩_in_ωB97M-V": 0.75}], "run_times": ["search over shapes, conformers and spins, with the learned potential OrbMol-v2, 2 runs (4 to 5 atoms): 9 to 13 s each on 4 vCPUs (AMD EPYC).", "PBE0-D3(BJ) relaxations and vibrations, in the DFT code, 3 runs (1 to 5 atoms): 4 to 58 s each on 4 vCPUs (AMD EPYC, Intel Xeon).", "single points in four functionals, with PBE0's charges and bond orders, in the DFT code, 3 runs (1 to 5 atoms): 7 to 19 s each on 4 vCPUs (AMD EPYC, Intel Xeon).", "PBE0 single points without and with spin–orbit coupling, in the DFT code, 3 runs (1 to 5 atoms): 3 to 8 s each on 4 vCPUs (AMD EPYC).", "CCSD(T) in a triple-zeta basis, and MP2 in a quadruple-zeta one, in the DFT code (5 atoms): 5 s on 8 vCPUs (AMD EPYC).", "CCSD(T) in a triple-zeta basis, and MP2 in a quadruple-zeta one, in the DFT code, 2 runs (1 to 4 atoms): 2 to 13 s each on 4 vCPUs (AMD EPYC).", "PBE0-D3(BJ) single points of the two unrelaxed fragments, in the DFT code (4 atoms): 4 s on 4 vCPUs (AMD EPYC)."]}